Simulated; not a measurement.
{"formula": "RaOsF6", "space_group": "R-3m", "property": "Bader charges", "method": {"name": "r²SCAN, with Bader's analysis of the density", "program": "our DFT code", "known_error": "In our tests on over 100 crystals, our DFT code's and VASP's mean charges of an element differed by 0.01 e in the median, and by about 0.3 e at most, in perchlorates, where our DFT code's match a calculation with all the electrons."}, "notes": ["A Bader charge is not an oxidation state: in a salt it's usually smaller, and in an alloy it also counts how the atoms share the space.", "Our own script averages the atoms' charges, and gives any maximum of the density on a bond between two like atoms of a non-metal or metalloid to those atoms.", "The values leave out spin–orbit coupling.", "The remaining notes are on the crystal's structure and ground state.", "Nearly all the compounds of Ra from which the hull is built are copies of like elements' compounds, so a missing competing phase is likelier than usual.", "With spin–orbit coupling a gap in r²SCAN is usually too narrow, so it needn't be nearer the real one than the gap without.", "The magnetic orders were compared without spin–orbit coupling, which is strong on Os, and can change which is lowest.", "r²SCAN can choose the wrong magnetic order, or give one to a crystal that really has none."], "caution": "The crystal's structure or ground state is in some doubt; see the notes after the results.", "values": {"mean_charges_e": {"Ra": 1.82, "Os": 2.33, "F": -0.69}, "mean_basin_volumes_Å3": {"Ra": 26.5, "Os": 11.8, "F": 14.4}}, "structure": {"cell": {"a": 7.683, "c": 7.318}, "sites": [["Ra", "3a", 0, 0, 0], ["Os", "3b", 0, 0, 0.5], ["F", "18h", 0.1184, 0.8816, 0.6568]], "relaxed_in": "r²SCAN", "starting_structure": "a guess, made by putting other elements into another crystal's structure, with its cell estimated from like compounds, by learned potentials and a fit to DFT's volumes"}, "ground_state": {"method": "r²SCAN", "program": "our DFT code", "energy_above_hull_meV_per_atom": 0, "magnetic_order": "ferromagnetic", "kind_of_order_is_decided_in_this_method": false}, "notes_on_the_results": {"notes": ["The remaining notes are on the crystal's structure and ground state.", "The magnetic order is undecided, since the lowest states are too close to rank with confidence.", "The gap depends on the order: in r²SCAN and on the same k-points, another state, with opposed spins and no net moment, has a gap that is 0.07 eV wider.", "Without a U, the gap in r²SCAN of a compound with moments on an open d shell can be several times too narrow.", "By the formula's charges, its Os has four 5d electrons, and in an octahedron spin–orbit coupling usually leaves such an ion with no moment (J = 0). So the real crystal may well have no moments on Os, and no order of them. In our tests K₂OsBr₆ and Ba₂YIrO₆ kept their moments even with the coupling, though both are really non-magnetic (Warzanowski et al., doi:10.1103/PhysRevB.108.125120, 2023; and Hammerath et al., arXiv:1707.06027, 2017)."]}, "run_times": {"this_property": ["Our DFT code, r²SCAN single point with Bader charges (8 atoms, 432 k-points, spin-polarised): 38 s on 4 vCPUs (Intel Xeon)."]}}